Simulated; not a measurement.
{"material": "amorphous Ta₂O₅ on monolayer WSe₂", "family": "amorphous insulators on monolayer channels", "design": {"channel": "WSe2", "host": "Ta", "guest": null, "share": 0.2, "nitrogen": 0}, "what": "band alignment of amorphous Ta₂O₅ and monolayer WSe₂, as the mean of 16 stacks", "method": "A stack is periodic, with one perfect trigonal prismatic sheet of 12 formula units between the two faces of a film of the insulator. The film was melted and quenched alone by the learned potential PET-MAD, with every mass set to 25 u, and four hydrogens on each face, which extra anions balance (two H₂O in an oxide). Restraints kept it within 21 Å, the anions apart, and each hydrogen on an anion near its face. That potential, with D3's dispersion, laid the sheet on the film and set the stack's height. Then r²SCAN+rVV10 relaxed its atoms for up to about eight steps at Γ, and r²SCAN at one other k-point lined up the sheet and the film's middle by the potentials at their atoms. The insulator's edges are medians over 6 cells of the glass alone, which PET-MAD quenched and r²SCAN relaxed. They are from PBE0 with 1/ε∞ of exact exchange, in one snapshot of PET-MAD's zero-point and 300 K vibrations. The sheet is cut from the 2H crystal, as r²SCAN+rVV10 relaxes that. Its edges are the free sheet's in HSE06, each moved as spin–orbit coupling moves r²SCAN's. The code is our DFT code, but for the crystal, the spin–orbit shifts and the glass's ε∞, which are VASP's. The optical permittivity is from r²SCAN in VASP.", "check_against_measurements": {"summary": "This method failed its check, against 20 barriers for holes by photoemission on MoS₂ and WS₂ of one or more layers. A change of insulator was 1.31 eV off (root mean square), where 0.5 was allowed and predicting no change gives 1.28. The values were 1.0 eV off, and the worst, one each of TiO₂ and ZnO, 2.5 eV. Three changes of channel on silica were 0.95 eV off, against 0.57. Six conduction edges by internal photoemission were from 0.4 eV too low to 1.4 eV too high. These figures are from before hydrogen was tethered to the anions in the melt. The channel's gap, which the barrier for electrons subtracts, is unchecked, as are the density, the permittivity and the bonds.", "properties": {}}, "caveats": ["The barriers rest on the dipoles of the film's faces, which the potential and the assumed amount of hydrogen set, and the standard errors leave that out. The potential feels no long-range field, and nothing keeps a film unpolarised. So a stack's barriers are for the film's middle, between faces whose own can differ by 2 eV. An insulator that is grown on a sheet may meet it quite differently, and its screening of the sheet's gap isn't included.", "A stack has a gap if r²SCAN gives it over 0.3 eV at its one k-point. The others are averaged in, and the mean is unsound if they are the majority.", "By our own rule, a cell is partly crystallised if its cations' strongest Bragg peak is over half a perfect crystal's. Glassy ones have 0.15 to 0.4 of it, and some lie between.", "The hybrid's gaps of these glasses can miss those of real films by about 2 eV either way. Silica's is 9.9 eV against a measured 8.9 (Afanas'ev and Stesmans, 2000).", "The quick quench leaves defects in some films, such as molecules of water, or silicon with under four anions."], "percent_of_stacks_with_a_gap": 100.0, "channel_gap_ev": 1.763, "values": {"electron_barrier_ev": 0.277, "hole_barrier_ev": 3.639, "insulator_gap_ev": 5.679, "density_g_cm3": 6.855, "optical_permittivity": 3.909}, "standard_errors_of_sampling": {"electron_barrier_ev": 0.094, "hole_barrier_ev": 0.101, "insulator_gap_ev": 0.109, "density_g_cm3": 0.17, "optical_permittivity": 0.118}, "standard_deviation_between_stacks_ev": 0.316, "with_the_glass_edges_from": {"r2scan": {"electron_barrier_ev": -0.444, "hole_barrier_ev": 2.694}, "hse06": {"electron_barrier_ev": -0.066, "hole_barrier_ev": 3.371}, "dielectric_dependent_pbe0_at_rest": {"electron_barrier_ev": 0.319, "hole_barrier_ev": 3.798}}, "partly_crystallised_but_counted_with_the_rest": {"stacks": "0 of 16", "cells_of_the_glass": "0 of 6"}, "estimate_for_four_sheets": {"how": "No such stack was calculated. Four free sheets' edges are placed by the potentials at their outermost sheet's atoms, in the monolayer's line-up. They are from a 6×6 k-mesh, which can widen the gap by about 0.1 eV.", "electron_barrier_ev": 0.393, "hole_barrier_ev": 3.696, "channel_gap_ev": 1.59}, "definitions": "The barrier for holes is the channel's valence edge less the insulator's, and that for electrons is the insulator's conduction edge less the channel's. By our own rule, the glass's valence edge passes over one filled level for every 20 anions, which in oxides usually puts it 0.2 to 0.7 eV under the highest, and with nitrogen can put it further. Its conduction edge passes over up to as many empty levels that are spread over fewer than ten atoms.", "run_times": ["r²SCAN and HSE06 on the channel in our DFT code, 2 runs (3 to 12 atoms): 24 to 45 s each on 16 vCPUs (AMD EPYC, Intel Xeon).", "melt, quench and vibrations of the glass with PET-MAD, 6 runs (98 atoms): 900 to 1,981 s each on 4 vCPUs (AMD EPYC, Intel Xeon).", "r²SCAN relaxation of the glass in our DFT code, 6 runs (98 atoms): 135 to 507 s each on 16 vCPUs (AMD EPYC, Intel Xeon).", "levels of the glass in our DFT code, once with HSE06 and twice with dielectric-dependent PBE0, 6 runs (98 atoms): 205 to 414 s each on 16 vCPUs (AMD EPYC).", "melt and quench of the film with PET-MAD, 16 runs (131 atoms): 1,099 to 2,170 s each on 4 vCPUs (AMD EPYC, Intel Xeon).", "relaxation of the sheet on the film with PET-MAD and D3, 16 runs (167 atoms): 365 to 688 s each on 4 vCPUs (AMD EPYC).", "r²SCAN+rVV10 relaxation of the stack in our DFT code, 16 runs (167 atoms): 73 to 326 s each on 16 vCPUs (AMD EPYC, Intel Xeon)."]}